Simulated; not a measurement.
{"formula": "HfCo3Si2", "space_group": "P6/mmm", "property": "relaxed structure and formation energy", "method": {"name": "r²SCAN", "program": "dft", "known_error": "On alloys and other crystals with few anions or none in our tests, it missed measured formation enthalpies by 0.05 eV per atom and volumes by 1.5% on average. Its competing phases and elements may have used any of our builds. Put on one zero, their energies agreed within 0.13 meV per atom in nine of ten, but about one magnetic run in fifty ended in another state."}, "notes": ["A learned potential took the relaxation's first steps, and DFT finished it. No distortion of lower symmetry was looked for, except any that an order of spins or orbitals brings, so the crystal may be unstable against one.", "The values with spin–orbit coupling rest on a further run, with no atom moved. All the others leave it out.", "The hull is built from a list of measured and predicted phases of these elements, in the same method. Most of those were relaxed by a learned potential and then loosely by DFT, which in a few left the potential's cell as it was.", "In our tests the cohesive energies of 22 transition metals missed by 0.4 eV per atom on average, and a compound carries its elements' errors in proportion.", "The states at the Fermi level are averaged over about 0.1 eV.", "The formation energy is relative to hcp Hf, ferromagnetic fcc Co (lower in r²SCAN than its usual form) and diamond Si.", "r²SCAN puts the magnetic metals Cr, Fe and Co too low in energy beside many of their compounds, so one that has been made can seem unstable, most of all where that element is among its competing phases. In our tests, the formation energies of CoSb, Co₂P, Zr₂Co, HfCo₂, FeGe, FeSi and Cr₃Si lay about 0.1 to 0.2 eV per atom above measured ones, but those of Pt's alloys with Cr or Fe (CrPt₃, FePt, FePt₃ and Fe₃Pt) lay about as far below."], "structure": {"cell": {"a": 4.938, "c": 3.527}, "sites": [["Hf", "1a", 0, 0, 0], ["Co", "3g", 0.5, 0, 0.5], ["Si", "2c", "1/3", "2/3", 0]], "relaxed_in": "r²SCAN", "before_relaxation": {"source": "a calculated one from the Alexandria database", "space_group": "P6/mmm", "cell": {"a": 4.973, "c": 3.567}, "sites": [["Hf", "1a", 0, 0, 0], ["Co", "3g", 0.5, 0, 0.5], ["Si", "2c", "1/3", "2/3", 0]]}}, "values": {"formation_energy_eV_per_atom": -0.564, "energy_above_hull_meV_per_atom": 42, "cohesive_energy_eV_per_atom": 5.54, "band_gap_eV": 0.0, "states_at_fermi_level_per_eV_per_atom": 0.42, "unenhanced_sommerfeld_coefficient_mJ_per_K2_per_mol_of_atoms": 0.99, "density_g_per_cm3": 9.18, "volume_Å3_per_atom": 12.41, "magnetic_order": "none", "formation_energy_with_spin_orbit_eV_per_atom": -0.564, "band_gap_with_spin_orbit_eV": 0.0, "states_at_fermi_level_with_spin_orbit_per_eV_per_atom": 0.43, "dimensions_of_bonding": 3, "is_polar": false, "nearest_neighbours_Å": {"Co–Si": 2.27, "Hf–Si": 2.85}, "neighbours": {"Hf": "6 Si at 2.85 Å, 12 Co at 3.03 Å and 2 Hf at 3.53 Å", "Co": "4 Si at 2.27 Å, 4 Co at 2.47 Å and 4 Hf at 3.03 Å [icosahedron]", "Si": "6 Co at 2.27 Å, 3 Si at 2.85 Å and 3 Hf at 2.85 Å"}, "lowest_mixture_of_other_formulas": [{"formula": "Hf6Co16Si7", "space_group": "Fm-3m", "share_of_atoms": 0.483, "formation_energy_eV_per_atom": -0.605, "structure_is_from": "the Materials Project"}, {"formula": "Hf4Co7Si6", "space_group": "Im-3m", "share_of_atoms": 0.283, "formation_energy_eV_per_atom": -0.712, "structure_is_by_analogy": true}, {"formula": "CoSi", "space_group": "P2_13", "share_of_atoms": 0.233, "formation_energy_eV_per_atom": -0.479, "structure_is_from": "the Materials Project"}], "energy_above_that_mixture_meV_per_atom": 42}, "notes_on_the_results": {"notes": ["Another structure of this formula, one from Alexandria in space group C2/m, lies 2 meV per atom below the crystal, which counts as a tie, and has nearly the same volume.", "No lower state came from starting with parallel or opposed spins. The first, coarse run had moments, which died in the relaxation."]}, "run_times": {"relaxation_and_ground_state": ["The learned potential PET-OMat, first guess at the structure, which DFT may not use (6 atoms): 9 s on 4 vCPUs (AMD EPYC).", "r²SCAN single point, 11 runs: from 5 s (6 atoms, 490 k-points, light settings) to 58 s (12 atoms, 240 k-points, spin-polarised, light settings) on 4 vCPUs (Intel Xeon), summing to 4.0 min.", "r²SCAN relaxation, 2 runs (6 atoms, 704 k-points, spin-polarised, 6 steps): 13 to 19 s each on 16 vCPUs (Intel Xeon).", "r²SCAN single point with band energies (6 atoms, 704 k-points, bands at 234 k-points): 7 s on 4 vCPUs (AMD EPYC).", "r²SCAN single point with density of states (6 atoms, 288 k-points, 2,304-point k-mesh for the density of states): 15 s on 4 vCPUs (Intel Xeon).", "r²SCAN+SOC single point with density of states (6 atoms, 288 k-points, 2,304-point k-mesh for the density of states): 17 s on 16 vCPUs (Intel Xeon).", "Together these used 31 vCPU-minutes."]}}